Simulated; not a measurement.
{"formula": "Na2Ga2Te3", "space_group": "C2/m", "property": "effective masses", "method": {"name": "r²SCAN+rVV10 without spin–orbit coupling or phonons, as the bare bands' conductivity masses, averaged over each edge's carriers at 300 K", "program": "The DFT code and BoltzTraP2 26.3.1", "known_error": "In our tests against HSE06 with spin–orbit coupling, r²SCAN's mean masses were 8% off for the electrons of 12 semiconductors and 13% off for the holes of nine, which were mostly too light."}, "notes": ["A carrier's mass is the harmonic mean over directions.", "The distance to the next band is the least at one k-point, among the states within 0.1 eV of the edge.", "Spin–orbit coupling on its heavy atoms can change the masses markedly.", "Coordinates of k are in the reciprocal axes of the conventional cell.", "The remaining notes are on the crystal's structure and ground state.", "The gap in r²SCAN+rVV10 is typically 20 to 30% too narrow, by our tests."], "values": {"electron_mass_mₑ": 0.47, "electron_masses_by_direction_mₑ": {"at 3° from a": 0.3, "at 3° from the normal to the ab plane": 0.54, "along b": 0.81}, "electron_density_of_states_mass_mₑ": 1.5, "effective_density_of_conduction_states_at_300_K_per_cm3": 4.4e+19, "conduction_bottom_at": "zone-boundary point k = (0.5, 0.5, 0)", "distance_to_the_next_conduction_band_eV": 0.06, "hole_mass_mₑ": 0.84, "hole_masses_by_direction_mₑ": {"at 11° from the normal to the ab plane": 0.38, "along b": 2.0, "at 11° from a": 2.2}, "hole_density_of_states_mass_mₑ": 2.0, "effective_density_of_valence_states_at_300_K_per_cm3": 6.9e+19, "valence_top_at": "near k = (0.1, 0.09, 0.46)", "distance_to_the_next_valence_band_eV": 0.44}, "structure": {"cell": {"a": 7.401, "b": 12.826, "c": 8.978, "beta": 105.96}, "sites": [["Na", "2a", 0, 0, 0], ["Na", "2d", 0, 0.5, 0.5], ["Na", "4g", 0, 0.3314, 0], ["Ga", "8j", 0.0464, 0.1664, 0.6395], ["Te", "4i", 0.2513, 0, 0.7585], ["Te", "8j", 0.2478, 0.1672, 0.2435]], "relaxed_in": "r²SCAN+rVV10", "starting_structure": "a calculated one, made by putting other elements into a structure from the Materials Project or the Crystallography Open Database and relaxing it with the learned potential PET-OMat"}, "ground_state": {"method": "r²SCAN+rVV10", "program": "dft", "energy_above_hull_meV_per_atom": 0, "magnetic_order": "none"}, "run_times": {"this_property": ["r²SCAN+rVV10 single point with band energies, 6 runs (14 atoms, 3×3×3 k-mesh): from 6 s (bands at 28 k-points) to 27 s (bands at 320 k-points) on 16 vCPUs, summing to 94 s.", "r²SCAN+rVV10 single point with band energies (14 atoms, 3×3×3 k-mesh, bands at 1 k-point): 19 s on 4 vCPUs (Intel Xeon).", "BoltzTraP2, band interpolation and Boltzmann transport (14 atoms, 3 bands, 586 irreducible k-points): 25 s on 4 vCPUs (Intel Xeon).", "Together these used 28 vCPU-minutes."]}}